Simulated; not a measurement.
{"formula": "CsLiBr2", "space_group": "P4/nmm", "property": "infrared spectrum", "method": {"name": "r²SCAN+rVV10, from the harmonic vibrations at Γ and the Born charges, with the response to a field in r²SCAN", "program": "dft", "known_error": "In our tests of r²SCAN on 200 measured infrared and Raman lines of 41 crystals, half of the frequencies were within 1.6% and nine in ten within 7%, soft ones worst, but no intensity was compared with a measurement."}, "notes": ["By symmetry, the optical modes are 3A1g + B1g + 4Eg, seen in Raman spectra alone; and 3A2u + 3Eu, seen in infrared spectra alone.", "Only a few kinds of bond are examined in naming a mode's motion, so it may also stretch others.", "The lines are at their harmonic, transverse frequencies. Stability away from Γ wasn't calculated. Intensities are areas, averaged over directions and for a mole of the formula as it's written. A relative one has the largest as 100, and is null where symmetry forbids the line. Brackets give the direction of the field that is absorbed. Only the main shares of the kinetic energy are given.", "The remaining notes are on the crystal's structure and ground state.", "The gap of a halide in r²SCAN+rVV10 is typically 25 to 35% too narrow, by our tests."], "values": {"infrared_active_lines": 6, "strongest_line_cm-1": 197, "its_intensity_km_per_mol": 426, "total_intensity_km_per_mol": 661, "highest_polar_longitudinal_frequency_cm-1": 374, "lines": [{"frequency_cm-1": 29, "symmetry": "Eg", "relative_intensity": null, "raman_active": true, "kinetic_energy": "Cs 64%, Br 35%"}, {"frequency_cm-1": 50, "symmetry": "Eu (⊥ c)", "relative_intensity": 2, "raman_active": false, "kinetic_energy": "Br 76%, Cs 22%"}, {"frequency_cm-1": 53, "symmetry": "B1g", "relative_intensity": null, "raman_active": true, "kinetic_energy": "Br 100%"}, {"frequency_cm-1": 60, "symmetry": "A1g", "relative_intensity": null, "raman_active": true, "kinetic_energy": "Cs 89%"}, {"frequency_cm-1": 69, "symmetry": "A2u (∥ c)", "relative_intensity": 6, "raman_active": false, "kinetic_energy": "Cs 51%, Br 49%"}, {"frequency_cm-1": 79, "symmetry": "Eu (⊥ c)", "relative_intensity": 12, "raman_active": false, "kinetic_energy": "Br 66%, Cs 34%"}, {"frequency_cm-1": 80, "symmetry": "Eg", "relative_intensity": null, "raman_active": true, "kinetic_energy": "Br 64%, Cs 35%"}, {"frequency_cm-1": 90, "symmetry": "A1g", "relative_intensity": null, "raman_active": true, "kinetic_energy": "Br 86%"}, {"frequency_cm-1": 106, "symmetry": "A2u (∥ c)", "relative_intensity": 0, "raman_active": false, "kinetic_energy": "Br 95%"}, {"frequency_cm-1": 117, "symmetry": "Eg", "relative_intensity": null, "raman_active": true, "kinetic_energy": "Br 92%"}, {"frequency_cm-1": 197, "symmetry": "Eu (⊥ c)", "relative_intensity": 100, "raman_active": false, "kinetic_energy": "Li 95%", "motion": "stretches Li–Br"}, {"frequency_cm-1": 199, "symmetry": "Eg", "relative_intensity": null, "raman_active": true, "kinetic_energy": "Li 92%", "motion": "stretches Li–Br"}, {"frequency_cm-1": 343, "symmetry": "A2u (∥ c)", "relative_intensity": 35, "raman_active": false, "kinetic_energy": "Li 97%", "motion": "stretches Li–Br"}, {"frequency_cm-1": 358, "symmetry": "A1g", "relative_intensity": null, "raman_active": true, "kinetic_energy": "Li 96%", "motion": "stretches Li–Br"}]}, "structure": {"origin_choice": 2, "cell": {"a": 5.135, "c": 9.798}, "sites": [["Cs", "2c", 0.25, 0.25, 0.2982], ["Li", "2c", 0.25, 0.25, 0.9157], ["Br", "2a", 0.75, 0.25, 0], ["Br", "2c", 0.25, 0.25, 0.6627]], "relaxed_in": "r²SCAN+rVV10", "starting_structure": "a calculated one from the Materials Project"}, "ground_state": {"method": "r²SCAN+rVV10", "program": "dft", "energy_above_hull_meV_per_atom": 1, "magnetic_order": "none"}, "notes_on_the_results": {"notes": ["The Born charges, as means over directions and each element's atoms, are 1.27 for Cs, 1.11 for Li and −1.19 for Br."]}, "run_times": {"this_property": ["r²SCAN+rVV10 finite-difference Γ-point phonons with their ground state (8 atoms, 75 k-points): 25 s on 16 vCPUs (AMD EPYC).", "r²SCAN DFPT permittivity and Born charges with their ground state (8 atoms, 75 k-points, further k-points of its own for the field's response): 12 s on 16 vCPUs (AMD EPYC).", "Together these used 9.9 vCPU-minutes."]}}